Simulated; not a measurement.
{"formula": "NaBa3Ir2O9", "space_group": "P6_3/mmc", "property": "magnetic ordering temperature, exchange couplings and magnons", "method": {"name": "r²SCAN linear response, with a classical Monte Carlo", "program": "The DFT code and UppASD 6.0.2"}, "notes": ["These values belong to the calculated collinear order, which may well not be the real one, and another order would have others.", "The spins are turned slightly, with all the electrons free to relax, and the energy is mapped on E = −Σ J e·e over pairs of unit vectors, so a positive J favours parallel spins.", "The model leaves out anisotropy, which can hold a collinear order against a small gain.", "The Curie–Weiss temperature is much rougher than an ordering temperature, and can have the wrong sign where couplings compete.", "A coupling's neighbours are the number of such pairs that an atom of its first site has, on average.", "With the same couplings, quantum spins S would have mean-field and Curie–Weiss temperatures (S + 1)/S times as large as these classical ones.", "An element's sites are numbered as they come in the structure.", "The values leave out spin–orbit coupling.", "The remaining notes are on the crystal's structure and ground state.", "The ground state's two gaps alone don't show whether spin–orbit coupling has inverted the bands.", "With spin–orbit coupling a gap in r²SCAN is usually too narrow, unless the bands are inverted, so it needn't be nearer the real one than the gap without.", "The magnetic orders were compared without spin–orbit coupling, which is strong on Ir, and can change which is lowest.", "r²SCAN can choose the wrong magnetic order, or give one to a crystal that really has none."], "caution": "Some of these results are doubtful; see the notes after them.", "values": {"neel_temperature_K": null, "mean_field_temperature_K": 166, "curie_weiss_temperature_K": 43, "model_keeps_the_order": false, "magnon_bandwidth_meV": null, "mean_spins_with_what_they_induce_μB": {"Ir": 2.42}, "chief_couplings": [{"pair": "Ir–Ir", "distance_Å": 2.61, "neighbours": 1, "spins": "parallel", "J_meV": 32.5}, {"pair": "Ir–Ir", "distance_Å": 5.71, "neighbours": 3, "spins": "opposed", "J_meV": -3.1}, {"pair": "Ir–Ir", "distance_Å": 5.9, "neighbours": 6, "spins": "parallel", "J_meV": -1.2}, {"pair": "Ir–Ir", "distance_Å": 6.45, "neighbours": 6, "spins": "parallel", "J_meV": 0.3}, {"pair": "Ir–Ir", "distance_Å": 7.96, "neighbours": 6, "spins": "opposed", "J_meV": -1.2}]}, "structure": {"cell": {"a": 5.9, "c": 14.389}, "sites": [["Na", "2a", 0, 0, 0], ["Ba", "2b", 0, 0, 0.25], ["Ba", "4f", "1/3", "2/3", 0.0888], ["Ir", "4f", "1/3", "2/3", 0.6594], ["O", "6h", 0.5111, 0.0222, 0.25], ["O", "12k", 0.1784, 0.3568, 0.5894]], "relaxed_in": "r²SCAN", "starting_structure": "a measured one from the Crystallography Open Database"}, "ground_state": {"method": "r²SCAN", "program": "dft", "energy_above_hull_meV_per_atom": 0, "magnetic_order": "antiferromagnetic", "kind_of_order_is_decided_in_this_method": false}, "notes_on_the_results": {"notes": ["In this calculation it is an insulator, with a gap of 0.34 eV. That is judged on a k-mesh, between whose points so narrow a gap may close. The moments on O1 (0.10 μB) and O2 (0.28 μB) count as induced, and not as spins. Induced moments are by Hirshfeld's partitioning.", "All of one atom's couplings add up to: Ir +42.8 meV. In such a sum each counts as positive where it favours this order. The model fades them out between 7 and 14 Å, and each sum is of the faded ones, though the chief couplings are given whole. In the model, parallel spins lie 16 meV per spin above this order, with the structure held.", "Cooled in UppASD, the model ends in a spiral or canted state, 0.03 meV per spin below this order. That gain is 0.1% of the cooled state's energy. In that state the Ir–Ir pairs at 5.71 Å that are opposed in this order have a mean cosine of −0.93, and the Ir–Ir pairs at 5.90 Å that are parallel in this order have a mean cosine of +0.81.", "In a classical Monte Carlo (UppASD) the cooled state orders at 31 K, against 166 K in mean field. Since that state isn't the collinear order that was calculated, only the mean-field figure, which is nearly the same for both, is given as a value. In two directions or three the order has next to no stiffness against a slow twist, since its couplings are weak there, or cancel. The Monte Carlo's figure then rests on what little holds the order together, and on the shape of the sample that was simulated, so it isn't given as a value. Whether and where the real crystal orders would also depend on quantum fluctuations and on the anisotropy, which is left out.", "The response is on a k-mesh of 108 points, with a smearing of 0.05 eV.", "The remaining notes are on the crystal's structure and ground state.", "The magnetic order is undecided, since the states that were compared may fill their orbitals differently.", "Against the structure on which the magnetic orders were first compared, the lowest one's relaxation shifts atoms by up to 0.06 Å.", "Without a U, the gap in r²SCAN of a compound with moments on an open d shell can be several times too narrow."]}, "run_times": {"this_property": ["r²SCAN single point (30 atoms, 50 k-points, spin-polarised, light settings): 33 s on 4 vCPUs (AMD EPYC).", "r²SCAN single point with exchange couplings (30 atoms, 108 k-points, spin-polarised): 8.1 min on 16 vCPUs (Intel Xeon).", "UppASD, classical Heisenberg Monte Carlo temperature scan with the model's ground state and spin waves (4 spins and 196 couplings per cell, supercells of some thousands of spins): 5.6 min on 2 vCPUs (AMD EPYC).", "Together these used 2.4 vCPU-hours."]}}